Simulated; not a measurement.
{"formula": "BaZrF6", "space_group": "R-3", "property": "relaxed structure and formation energy", "method": {"name": "r²SCAN", "program": "dft", "known_error": "On oxides and halides in our tests, it missed measured formation enthalpies by 0.07 eV per atom and volumes by 1% on average. Its competing phases and elements may have used any of our builds. Put on one zero, their energies agreed within 0.13 meV per atom in nine of ten, but about one magnetic run in fifty ended in another state."}, "notes": ["The hull is built from a list of measured and predicted phases of these elements, in the same method. Most of those were relaxed by a learned potential and then loosely by DFT, which in a few left the potential's cell as it was.", "In our tests the cohesive energies of 22 transition metals missed by 0.4 eV per atom on average, and a compound carries its elements' errors in proportion.", "The formation energy is relative to bcc Ba, ω-Zr (lower in r²SCAN than its usual form) and F₂ molecules.", "The gap of a halide in r²SCAN is typically 25 to 35% too narrow, by our tests."], "caution": "Some of these results are doubtful; see the notes after them.", "values": {"formation_energy_eV_per_atom": -4.136, "energy_above_hull_meV_per_atom": 37, "cohesive_energy_eV_per_atom": 5.76, "band_gap_eV": 7.42, "gap_is_direct": false, "least_direct_gap_eV": 7.57, "density_g_per_cm3": 4.78, "volume_Å3_per_atom": 14.88, "magnetic_order": "none", "dimensions_of_bonding": 3, "is_polar": false, "nearest_neighbours_Å": {"Zr–F": 2.02, "Ba–F": 2.79}, "neighbours": {"Ba": "12 F (6 at 2.79 and 6 at 2.94 Å) [BaF₁₂ cuboctahedron]", "Zr": "6 F at 2.02 Å [ZrF₆ octahedron, angles 85 to 95°]", "F": "1 Zr at 2.02 Å and 2 Ba at 2.79 and 2.94 Å"}, "shortest_distances_of_other_pairs_Å": {"Ba–Zr": 3.74}, "lowest_mixture_of_other_formulas": [{"formula": "Ba2ZrF8", "space_group": "Pnma", "share_of_atoms": 0.688, "formation_energy_eV_per_atom": -4.216, "structure_is_from": "the Materials Project"}, {"formula": "ZrF4", "space_group": "P2_1/c", "share_of_atoms": 0.312, "formation_energy_eV_per_atom": -4.045, "structure_is_from": "the Materials Project"}], "energy_above_that_mixture_meV_per_atom": 27}, "measured": ["Measured on BaZrF6 (Cmme): volume 15.02 Å³/atom (293 K, diffraction)."], "structure": {"cell": {"a": 7.421, "c": 7.487}, "sites": [["Ba", "3a", 0, 0, 0], ["Zr", "3b", 0, 0, 0.5], ["F", "18f", 0.0647, 0.2369, 0.6684]], "relaxed_in": "r²SCAN", "before_relaxation": {"source": "a calculated one from the Open Quantum Materials Database", "space_group": "R-3", "cell": {"a": 7.182, "c": 7.236}, "sites": [["Ba", "3a", 0, 0, 0], ["Zr", "3b", 0, 0, 0.5], ["F", "18f", 0.0476, 0.2387, 0.6774]]}}, "notes_on_the_results": {"notes": ["DFT reaches this structure both by itself and after a learned potential has taken the relaxation's first steps. No distortion of lower symmetry was looked for, except any that an order of spins or orbitals brings, so the crystal may be unstable against one.", "Through its 12 F, Ba shares faces with 2 Zr, edges with 6 Ba, and corners with 6 Zr. Through its 6 F, Zr shares faces with 2 Ba, and corners with 6 Ba.", "The crystal lies 37 meV per atom above another structure of this formula, a measured one (COD 2106543) in space group P2_1/c. That structure has a formation energy of −4.173 eV per atom and 14.2 Å³ per atom, and is listed with 32 atoms in its primitive cell. On its own mesh of k-points, that structure's gap is 7.3 eV in r²SCAN.", "No moments survive from a start with parallel spins.", "The band gap is indirect, from a point near k = (0.06, 0.17, 0.09) to the zone-boundary point k = (0.5, 0.5, 0). The least direct gap lies at a point near k = (0.32, −0.28, 0.92). Here k is in the reciprocal axes of the conventional cell."]}, "run_times": {"relaxation_and_ground_state": ["The learned potential PET-MAD, first guess at the structure, which DFT may not use (8 atoms): 10 s on 4 vCPUs (AMD EPYC).", "r²SCAN single point, 3 runs (8 atoms): from 8 s (81 k-points, spin-polarised) to 9 s (100 k-points, spin-polarised) on 4 vCPUs (AMD EPYC), summing to 25 s.", "r²SCAN relaxation, 2 runs (8 atoms): 9 s (81 k-points, 5 steps) and 9 s (54 k-points, 6 steps) on 4 vCPUs (AMD EPYC).", "r²SCAN single point with band energies, 3 runs (8 atoms, 81 k-points): from 6 s (bands at 15 k-points) to 12 s (bands at 109 k-points) on 4 vCPUs (AMD EPYC), summing to 26 s.", "Together these used 5.3 vCPU-minutes."]}}